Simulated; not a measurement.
{"formula": "AgGe2AsS6", "space_group": "C2/c", "property": "relaxed structure and formation energy", "method": {"name": "r²SCAN", "program": "dft", "known_error": "On compounds other than oxides and halides in our tests, it missed measured formation enthalpies by 0.06 eV per atom and volumes by 1.6% on average. Its competing phases and elements may have used any of our builds. Put on one zero, their energies agreed within 0.13 meV per atom in nine of ten, but about one magnetic run in fifty ended in another state."}, "notes": ["The hull is built from a list of measured and predicted phases of these elements, in the same method. Most of those were relaxed by a learned potential and then loosely by DFT, which in a few left the potential's cell as it was.", "In our tests the cohesive energies of 22 transition metals missed by 0.4 eV per atom on average, and a compound carries its elements' errors in proportion.", "A label such as S1 counts that element's sites, in the structure's order.", "Our list of phases has no other structure of this formula, so none was compared.", "r²SCAN puts Cu's and Ag's filled d levels too high, so such a compound's gap is typically 0.6 to 1.1 eV too narrow, and can close."], "structure": {"cell": {"a": 12.806, "b": 10.756, "c": 6.914, "beta": 109.82}, "sites": [["Ag", "4e", 0, 0.2194, 0.25], ["Ge", "8f", 0.2202, 0.4074, 0.1926], ["As", "4e", 0, 0.7635, 0.25], ["S", "8f", 0.098, 0.0955, 0.6267], ["S", "8f", 0.1441, 0.4513, 0.4417], ["S", "8f", 0.1514, 0.2178, 0.111]], "relaxed_in": "r²SCAN", "before_relaxation": {"source": "a calculated one from the Alexandria database", "space_group": "C2/c", "cell": {"a": 12.987, "b": 10.928, "c": 6.991, "beta": 110.39}, "sites": [["Ag", "4e", 0, 0.2312, 0.25], ["Ge", "8f", 0.223, 0.407, 0.1888], ["As", "4e", 0, 0.7622, 0.25], ["S", "8f", 0.0961, 0.099, 0.6229], ["S", "8f", 0.1463, 0.454, 0.4338], ["S", "8f", 0.1501, 0.2192, 0.1112]]}}, "values": {"formation_energy_eV_per_atom": -0.225, "energy_above_hull_meV_per_atom": 88, "cohesive_energy_eV_per_atom": 3.35, "band_gap_eV": 1.3, "gap_is_direct": false, "least_direct_gap_eV": 1.53, "density_g_per_cm3": 3.86, "volume_Å3_per_atom": 22.4, "magnetic_order": "none", "dimensions_of_bonding": 3, "is_polar": false, "nearest_neighbours_Å": {"Ge–S": 2.22, "As–S": 2.31, "Ag–S": 2.44}, "neighbours": {"Ag": "6 S (2 at 2.44, 2 at 2.81 and 2 at 3.12 Å, the nearest two 179° apart)", "Ge": "4 S at 2.22 to 2.30 Å [GeS₄, with angles of 98 to 122°]", "As": "4 S (2 at 2.31 and 2 at 2.60 Å, the nearest two 98° apart)", "S1": "1 Ge at 2.24 Å, 1 As at 2.31 Å (Ge–S–As 113°) and 1 Ag at 2.81 Å", "S2": "2 Ge at 2.26 and 2.30 Å (122° apart) and 1 Ag at 3.12 Å", "S3": "1 Ge at 2.22 Å, 1 Ag at 2.44 Å and 1 As at 2.60 Å"}, "shortest_distances_of_other_pairs_Å": {"Ag–As": 3.46, "Ag–Ge": 3.6, "Ge–Ge": 3.99}, "lowest_mixture_of_other_formulas": [{"formula": "GeS2", "space_group": "P2_1/c", "share_of_atoms": 0.45, "formation_energy_eV_per_atom": -0.402, "structure_is_from": "the Materials Project"}, {"formula": "Ag2GeS3", "space_group": "Cc", "share_of_atoms": 0.3, "formation_energy_eV_per_atom": -0.301, "structure_is_from": "our own calculations"}, {"formula": "As2S3", "space_group": "P-1", "share_of_atoms": 0.25, "formation_energy_eV_per_atom": -0.168, "structure_is_from": "the Materials Project"}], "energy_above_that_mixture_meV_per_atom": 88}, "notes_on_the_results": {"notes": ["DFT reaches this structure both by itself and after a learned potential has taken the relaxation's first steps. No distortion of lower symmetry was looked for, except any that an order of spins or orbitals brings, so the crystal may be unstable against one.", "Through its 6 S, Ag shares edges with 2 Ge and 2 As, and corners with 4 Ge. Through its 4 S, Ge shares an edge with 1 Ag, and corners with 2 Ag, 2 Ge (Ge–S–Ge 122°) and 2 As. Through its 4 S, As shares edges with 2 Ag, and corners with 4 Ge.", "The formation energy is relative to fcc Ag, diamond Ge, black As (not its usual form) and orthorhombic S₈.", "No moments survive from a start with parallel spins.", "The band gap is indirect, from the zone-boundary point k = (1, 0, 0) to Γ. The least direct gap lies at a point near k = (0, 0.88, 0). Here k is in the reciprocal axes of the conventional cell."]}, "run_times": {"relaxation_and_ground_state": ["The learned potential PET-MAD, first guess at the structure, which DFT may not use (20 atoms): 13 s on 4 vCPUs (Intel Xeon).", "r²SCAN single point, 2 runs (20 atoms): 10 s (30 k-points, spin-polarised) and 12 s (108 k-points) on 16 vCPUs (AMD EPYC).", "r²SCAN single point (20 atoms, 24 k-points, spin-polarised): 25 s on 4 vCPUs (AMD EPYC).", "r²SCAN relaxation, 2 runs (20 atoms): 11 s (18 k-points, 7 steps) and 19 s (30 k-points, 9 steps) on 16 vCPUs (AMD EPYC).", "r²SCAN single point with band energies, 3 runs (20 atoms, 30 k-points): from 11 s (bands at 26 k-points) to 15 s (bands at 67 k-points) on 16 vCPUs (AMD EPYC), summing to 37 s.", "Together these used 26 vCPU-minutes."]}}